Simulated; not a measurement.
{"series": "The residual resistivity of amorphous Ru–Ta–C with about 40 at.% C", "what_changes": "the share of Ta, in place of Ru", "about": "These values are gathered from the members' own records, and the series may have further members that aren't given here. A pair of members is compared in the methods that have both. The methods disagree on it if two put it in opposite orders, each by more than any stated margin, and it's otherwise too close to tell if one is within that margin. Signs are counted likewise. A percentage is null where the mean size is within the margin. Agreement between methods doesn't show that they're right.", "quantities": [{"quantity": "the residual resistivity, in µΩ·cm", "methods_and_checks": ["The Kubo–Greenwood formula on plane-wave DFT in VASP, with our own extrapolation from an added scattering rate η to none, in three glasses of about 140 atoms that a learned potential quenched, with their atoms at rest after relaxations by a learned potential and then PBEsol. The cells' scatter leaves a value unsure by several per cent or more, in all the methods alike, so close members' order is unsure. We haven't tested the size of the glass's cell, or the speed of its quench. This method missed its lab check on glasses. r²SCAN (or PBEsol, for one with moments) was off by a factor of 1.5 on average, where our limit for passing is 1.35, against the measured resistivities of 14 amorphous alloys of transition metals with Si, Al or N. It was too low for 12 of them, and sevenfold too low for the richest in Si. It also put two of Ti with Si in the wrong order, among three pairs that differ only in composition. All were of two elements, only one had N, and none had Cu, Ru, Rh, Ir, B, C, O or two transition metals."], "members": [{"member": "12.1 at.% Ta", "note": "Up to 21 of a cell's light atoms ended within 1.6 Å of another, and so are bonded to each other.", "r²SCAN": 193.0, "PBEsol": 186.0, "LDA": 184.0}, {"member": "24.3 at.% Ta", "note": "Up to 17 of a cell's light atoms ended within 1.6 Å of another, and so are bonded to each other.", "r²SCAN": 217.0, "PBEsol": 207.0, "LDA": 205.0}, {"member": "35.7 at.% Ta", "note": "Up to 17 of a cell's light atoms ended within 1.6 Å of another, and so are bonded to each other. A glass has some crystalline order, by its bonds' orientations or its Bragg peaks.", "r²SCAN": 213.0, "PBEsol": 202.0, "LDA": 200.0}], "agreement": {"margin": 10.0, "all methods": {"on_each_member's_sign": {"agree": 3, "disagree": 0}, "on_each_pair's_order": {"agree": 2, "disagree": 0, "too_close_to_tell": 1}}, "PBEsol against r²SCAN": {"on_each_member's_sign": {"agree": 3, "disagree": 0}, "on_each_pair's_order": {"agree": 2, "disagree": 0, "too_close_to_tell": 1}, "mean_difference": -9.33, "mean_absolute_difference_as_percent_of_the_mean_size": 4.5, "mean_absolute_difference_in_changes_between_members_as_percent_of_their_mean_size": 16.7}, "LDA against r²SCAN": {"on_each_member's_sign": {"agree": 3, "disagree": 0}, "on_each_pair's_order": {"agree": 2, "disagree": 0, "too_close_to_tell": 1}, "mean_difference": -11.3, "mean_absolute_difference_as_percent_of_the_mean_size": 5.5, "mean_absolute_difference_in_changes_between_members_as_percent_of_their_mean_size": 16.7}}}]}